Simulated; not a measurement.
{"film": "amorphous In–Ga–Zn oxide (In:Ga:Zn = 4:1:1)", "defect": "one added H", "series": "Added H atoms in amorphous In–Ga–Zn oxide (In:Ga:Zn = 4:1:1), from site to site", "method": "Plane-wave PAW DFT in our DFT code, at the one k-point (¼, ¼, ¼) and at the film's own fixed lattice. r²SCAN found the structures, with the middle of a smooth cutoff at 330 eV in the searches and then at 540 eV. HSE06, DD-PBE0 and HISS are single points at those structures, at 510 eV. DD-PBE0 has 1/ε∞ = 0.257 of exact exchange, by the film's calculated ε∞, and HISS is a double range-separated hybrid. An even number of electrons was relaxed without spin, and then tested for a lower magnetic state in r²SCAN, but in the hybrids only at saddles with a narrow gap. \"HSE06, relaxed\" is no single point, but has each structure converged again in HSE06. At each charge DFT relaxed starting structures about the site, and for a full shell that stayed there a learned potential proposed more. The lowest form at the site was taken, which needn't be the lowest in the cell. Where hops were searched, it then settled, step by step, into any lower minimum that it reaches with its electrons kept, either over less than 0.2 eV or, if that minimum is no hop away, by a way no higher than its lowest hop. Values are for the settled form unless they say otherwise. H was searched throughout one sphere, of radius 3.5 Å about an O, so its forms lie at different places. At +1 it's a hydroxyl. At −1 it was searched as H⁻ on metal, and separately as a hydroxyl beside two electrons that metals trap within 4.2 Å of the H, and a level takes the lower of those in each method unless it says otherwise. That second search mostly began by drawing two metals together as the O between them made way. It had no learned potential, hops or settling, so how fast its form arises is unknown, and charge 0 wasn't started from it. A hop moves an O or H by over 1.5 Å to another site, or changes what an H is bonded to. It keeps any trapped electrons at every minimum and saddle on its way, and in r²SCAN has a barrier back of at least 0.15 eV. Its barrier is r²SCAN's highest saddle over the start, with no zero-point energy or correction for images. Where it has several, those within 0.1 eV of that one were tested too, and some lower ones, as where its prefactor is large. Its rate adds the waiting time over any of them that lengthens the wait by a quarter or more in some method. An untested one may still be the slowest. A rate is along that one way, and counts no time in any minimum but the start. A hop's end may fall further. A single hop may be undone, so these aren't the activation energies of diffusion. Climbing-image nudged elastic bands (NEBs) ran towards the likeliest neighbouring minima. A saddle was sought at each hump, and any that converged was relaxed down both sides, until saddles, or NEBs with no hump, joined the two ends, or a few rounds had run. The lowest hops found are given, with each sort of end in turn. Rates are from harmonic transition-state theory with quantum modes and no thermal expansion, times Skodje and Truhlar's tunnelling factor for a parabolic barrier. A prefactor is one saddle's rate divided by exp(−barrier/kT), so it includes the zero-point energy, which the barrier leaves out. Every method's rate has r²SCAN's prefactor, in which any other mode within 15 cm⁻¹ of zero counts as 15. The modes are the whole cell's, at the lower cutoff. Structures and charges are r²SCAN's. In, Ga and Zn count as bonded to O within 2.65, 2.35 and 2.5 Å, and to H within 2.45, 2.2 and 2.25. A bond to O is broken or made if it passes that by 0.15 Å on both sides. Coordinates are in Å from the O, the vacant site, the H or the middle of two H.", "film's_making": "The film is modelled by 7 cubic, periodic and stoichiometric cells of 174 atoms, with no surface and no hydrogen of their own. A learned potential cooled each from a melt, at 10 K/ps from 1,900 to 700 K, at no pressure. 1 more of this film's cells was dropped for beginning to crystallise. r²SCAN relaxed the cells to zero pressure, though a cube keeps a shear stress of about 1 GPa, and aged them: it put a vacancy (neutral, and +2) or a proton at each O, or a hydride beside each metal atom, relaxed, undid that and relaxed again, and kept any form that was over 0.04 eV lower with no O–O or metal–metal bond. A wider search can still find lower ones. A sputtered or ALD film isn't made so, and its structure may differ.", "known_errors": "At 34 sites r²SCAN's search was repeated with twice the effort and another seed. Of their 50 lowest barriers, 37 stayed within 0.05 eV. The rest moved by a median of 24%, and three several-fold, mostly as the defect began in another form. At the full cutoff and with opposite finite differences, 12 hops' r²SCAN prefactors moved by 0.08 of a decade (root mean square; 20%), but the harmonic approximation itself wasn't tested. Converged again in cells eight times as large, in r²SCAN at the lower cutoff, 61 barriers moved by 0.10 eV (root mean square; 12% of their mean), and most where the defect rearranges the film widely. Nine more had saddles whose filled level lay over r²SCAN's conduction edge or within 0.3 eV of it, and at least four of those ionised. Even with their electrons kept at the defect, the nine fell by 25% on average (17% in HSE06 at those structures), and two by over 75%. At the same structures, 31 r²SCAN barriers differed in VASP by 0.05 eV (root mean square; 6%). Against the RPA at the same structures, 36 barriers of defects with H were on average 12% lower in r²SCAN, and 7 to 8% in HSE06 and DD-PBE0, while HISS's scattered by 12%. For 24 of bare vacancies, the root mean square difference was 5% in HSE06 and DD-PBE0, 10% in r²SCAN and 14% in HISS. ", "lab_check": "We found no measurement of single hops in a film, or of H⁻'s, so only H⁺'s long-range diffusion was tested. For H⁺ in crystalline In₂O₃, HSE06's diffusivity at 450 °C was 6 times the measured one, within our bar of 30 times, but its activation energy was 44% (0.21 eV) too high, which misses our bar of 25%. In amorphous InGaZnO₄, HSE06's diffusivity (a geometric mean of eight cells) was off from four measured ones by a factor of 12 (from the logarithms' root mean square), within the bar of 30, being about 12 times too low at 100 °C and 19 times too high at 400. Its activation energy was 54% (0.44 eV) over the slope through those four, which misses the bar of 25%, and the other methods' were 46 to 68% over. The search was widened after the first comparison, in which HSE06 had a factor of 14 and 61%. The four are from one study, by way of a later paper's figure, of films rich in H whose ratio we took to be 1:1:1, and don't lie on one line: deuterium's slope up to 200 °C is 0.89 eV, and H's from 300 °C is 1.29. In crystalline ZnO, where we set no bar as measured slopes disagree, HSE06's diffusivity at 300 °C was about 85 times two measured ones, which traps may lower. Models of films' anneals and transistors' drift that were built on like calculations have missed their tests against measurements.", "cell": {"atoms": "In48 Ga12 Zn12 O102", "side_Å": 13.18, "film's_density_g/cm³": 6.37}, "site": "cell 3, site 84, an O that was chosen at random, apart from its cell's others", "note_on_the_runs": "A run of rough relaxations has up to four, with the time of all and the steps of the longest.", "run_times": ["rough r²SCAN relaxations of a search, in our DFT code, 15 runs (175 atoms): 56 to 592 s each on 8 vCPUs (AMD EPYC).", "rough r²SCAN bands, with their saddles and descents, in our DFT code, 72 runs (175 atoms): 132 to 2,278 s each on 8 vCPUs (AMD EPYC).", "r²SCAN saddle search and single point, in our DFT code, 6 runs (175 atoms): 300 to 373 s each on 8 vCPUs (AMD EPYC).", "single points in HSE06, DD-PBE0, HISS, with the search for lower states, in our DFT code, 10 runs (175 atoms): 40 to 132 s each on one H200.", "HSE06 saddle search and single point, in our DFT code, 5 runs (175 atoms): 29 to 72 s each on one H200.", "r²SCAN relaxation and single point, in our DFT code, 5 runs (175 atoms): 287 to 338 s each on 8 vCPUs (AMD EPYC).", "HSE06 relaxation and single point, in our DFT code, 5 runs (175 atoms): 22 to 27 s each on one H200.", "the whole cell's rough r²SCAN force constants, by finite differences, in our DFT code, 7 runs (175 atoms): 195 to 228 s each on one H200.", "single point with r²SCAN, then the RPA, in our DFT code, 4 runs (175 atoms): 102 to 109 s each on one H200.", "the whole cell's rough r²SCAN force constants, by finite differences, in our DFT code, 4 runs (175 atoms): 192 to 264 s each on one H100.", "single points in r²SCAN, HSE06, DD-PBE0, HISS, with the search for lower states, in our DFT code, 7 runs (175 atoms): 42 to 87 s each on one H100."]}